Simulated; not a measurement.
{"formula": "Pb(OH)I", "space_group": "Pnma", "property": "lattice thermal conductivity", "of": {"temperature_K": 300}, "method": {"name": "the phonons' Boltzmann equation with three-phonon, four-phonon and isotope scattering, and wave-like tunnelling between branches, on forces from r²SCAN", "program": "The DFT code, phono3py 4.13 and FourPhonon 1.3, with our own scripts for the force constants", "known_error": "In our tests near 300 K, some in PBEsol, crystals that were too anharmonic for this method or had imaginary modes came out at 0.3 to 4 times the measured value."}, "notes": ["Wavevectors q are in the reciprocal axes of the conventional cell.", "The vibrations are calculated without spin–orbit coupling, which can shift them with such heavy atoms.", "The remaining notes are on the crystal's structure and ground state.", "The gap in r²SCAN is typically 20 to 30% too narrow, by our tests.", "With spin–orbit coupling a gap in r²SCAN is usually too narrow, so it needn't be nearer the real one than the gap without."], "caution": "Some of these results are doubtful; see the notes after them.", "structure": {"cell": {"a": 7.915, "b": 4.233, "c": 10.557}, "sites": [["Pb", "4c", 0.1803, 0.25, 0.0794], ["O", "4c", 0.3858, 0.25, 0.4656], ["H", "4c", 0.3146, 0.25, 0.3911], ["I", "4c", 0.4483, 0.25, 0.8189]], "relaxed_in": "r²SCAN", "starting_structure": "a measured one from the Crystallography Open Database"}, "values": {"conductivity_W_per_m_K": null}, "ground_state": {"method": "r²SCAN", "program": "dft", "energy_above_hull_meV_per_atom": 0, "magnetic_order": "none"}, "notes_on_the_results": {"notes": ["The conductivity isn't settled, since the calculation gives its phonons a mean width of 19.5% of their frequencies, counting none as over 100%, which is too wide for the method, whose limit is 8%. That width may be the method's error, since the crystal has stiff bonds, with phonons up to 3723 cm⁻¹, and where such bonds swing, as in a molecular ion, this method can overstate four-phonon scattering. Without four-phonon scattering, whose calculated rates are unsure once they are so high, the mean width would be 4.4%. The fitted force constants give no imaginary phonon.", "The solution itself came to 0.94 W/(m K), as a mean over directions. That and the figures below may be far off, and count as no values. In our tests, crystals that were too anharmonic mostly came out at 0.4 to 0.9 times their measured conductivities, but CuI at 4 times. The force constants were fitted to the forces in 86 randomly displaced supercells, with Born charges found by perturbation theory with r²SCAN.", "By direction, the solution came to 0.78 W/(m K) along a, 0.75 along b and 1.28 along c.", "The heat capacity is 1.49 MJ/(m³ K). In displacements as large as classical thermal motion's, the cubic forces are 22% of the harmonic ones. The strongest bonds set that figure, which says little of a loosely held atom. Over all the modes, most of which carry little heat, the phonons' widths are on average 19.5% of their frequencies, and would be 4.4% without four-phonon scattering. Four-phonon collisions make 37% of the scattering of those that carry the heat.", "Half of the heat is carried by phonons below 41 cm⁻¹, and nine tenths below 98, in a spectrum that reaches 3723 and whose widest gap runs from 683 to 3721. Half is carried by free paths of over 2.3 nm, in modes that hold 4.0% of the heat capacity. Half is carried by phonons that are faster than 1.1 km/s, and half by those that live longer than 2.4 ps. These medians follow whichever modes still carry the heat, so more scattering can raise them.", "By frequency, in steps of 25 cm⁻¹ from zero, the shares of the heat are 39, 22, 18, 11, 1, 0, 0, 0, 2 and 4%, with 2% above 250. By branch, counted from the lowest at each wavevector, the first 6 carry 11, 15, 15, 3, 6 and 4%, and the other 42 together 46%.", "These are the 8 modes with the largest shares of the heat on this mesh of 455 wavevectors, each with its number of equivalent wavevectors, its frequency, speed and lifetime, and their joint share: branch 3 at q = (0, 1/13, 0), ×2, 17 cm⁻¹, 2.7 km/s, 13 ps, 2.9%; branch 3 at q = (0, 0, 1/5), ×2, 15 cm⁻¹, 2.3 km/s, 16 ps, 2.7%; branch 2 at q = (1/7, 1/13, 1/5), ×8, 15 cm⁻¹, 1.4 km/s, 10 ps, 1.9%; branch 2 at q = (1/7, 0, 1/5), ×4, 11 cm⁻¹, 1.2 km/s, 23 ps, 1.9%; branch 3 at q = (1/7, 0, 1/5), ×4, 20 cm⁻¹, 2.2 km/s, 7.1 ps, 1.8%; branch 3 at q = (1/7, 0, 0), ×2, 14 cm⁻¹, 2.2 km/s, 12 ps, 1.7%; branch 3 at q = (0, 1/13, 1/5), ×4, 21 cm⁻¹, 2.1 km/s, 6.9 ps, 1.7%; branch 1 at q = (0, 0, 1/5), ×2, 8 cm⁻¹, 1.2 km/s, 28 ps, 1.4%. The modes nearest Γ also stand for the longer waves that the mesh misses, so their shares, and those of the lowest frequencies, depend on the mesh. The four-phonon rates are sampled at random, so the lifetime and share of a mode that is scattered mostly that way can be far off.", "It would be 30% higher without four-phonon scattering, the same with one isotope of each element, and the same by relaxation times, which treat every collision as resisting the flow. Tunnelling between modes gives 67% of it, or 0.63 W/(m K), which is left out of the shares of the heat above. Our own correction for the longest sound waves, which phono3py's mesh samples poorly, gives 3% of the conductivity. In grains of 100 nm, whose walls scatter every phonon, it is 0.91 W/(m K), or 97% as much. That includes 0.63 W/(m K) of tunnelling, which was calculated again with the walls' scattering added to the modes' widths. Of the heat in those grains, tunnelling aside, half is carried below 45 cm⁻¹ and nine tenths below 102, and the lowest three branches carry 37%. With tunnelling, the conductivity within such a grain is 0.76 W/(m K) along a, 0.72 along b and 1.26 along c. Tunnelling isn't calculated again for the mean values without four-phonon scattering and with one isotope of each element, but is held at 0.63 W/(m K).", "By the fitted force constants, the lowest optical mode at Γ is 23 cm⁻¹, moving the atoms mostly along b, with 97% of its kinetic energy on Pb; and the lowest mode of the waves that double the cell, at q = (0, 0, 1/2), is 17 cm⁻¹, moving the atoms mostly along b, with 79% of its kinetic energy on Pb and 17% on I. Under 40 cm⁻¹ the fit can be off by tens of cm⁻¹, and can hide a weak instability. A mode can be low because its atoms are heavy, so these shares needn't show which atom is held most loosely.", "At 300 K its phonons are strongly damped. Heat then also shifts their frequencies, which is left out, and can change the value by a third or more. The widths and the four-phonon share may be too high, and the conductivity too low, since the crystal has stiff bonds, with phonons up to 3723 cm⁻¹, and where such bonds swing, as in a molecular ion, this method can overstate four-phonon scattering. Hydrogen's zero-point motion is large, and its effect on the force constants is left out. In our test, r²SCAN gave LiH 1.5 times its measured conductivity, and NaH 3 times a pressed pellet's.", "A separate calculation of its harmonic spectrum, by frozen waves, found no imaginary mode at its own wavevectors."]}, "run_times": {"this_property": ["Drawing of randomly displaced supercells: 2 s on 4 vCPUs (AMD EPYC).", "r²SCAN single point, 86 runs: from 6 s (48 atoms, 6 k-points) to 22 s (80 atoms, 6 k-points) on 16 vCPUs (AMD EPYC), summing to 17 min.", "r²SCAN single point, 4 runs (48 atoms, 3 k-points): 15 to 17 s each on 4 vCPUs (AMD EPYC), summing to 63 s.", "r²SCAN DFPT permittivity and Born charges with their ground state (16 atoms, 36 k-points, further k-points of its own for the field's response): 22 s on 16 vCPUs (AMD EPYC).", "phono3py and FourPhonon, phonon Boltzmann transport with three-phonon scattering and randomly sampled four-phonon processes, after a fit of force constants to given forces (16 atoms, 455 three-phonon q-points): 3.0 min on 16 vCPUs (AMD EPYC).", "Together these used 5.5 vCPU-hours."]}}